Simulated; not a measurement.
{"formula": "ZnGaBi", "space_group": "F-43m", "property": "relaxed structure and formation energy", "method": {"name": "r²SCAN", "program": "dft", "known_error": "On compounds other than oxides and halides in our tests, it missed measured formation enthalpies by 0.06 eV per atom and volumes by 1.6% on average. Its competing phases and elements may have used any of our builds. Put on one zero, their energies agreed within 0.13 meV per atom in nine of ten, but about one magnetic run in fifty ended in another state."}, "notes": ["A learned potential took the relaxation's first steps, and DFT finished it. No distortion of lower symmetry was looked for, except any that an order of spins or orbitals brings, so the crystal may be unstable against one.", "The values with spin–orbit coupling rest on a further run, with no atom moved. All the others leave it out. In our tests on four compounds of Pb, formation energies lay 0.12 eV per atom below measured enthalpies on average without the coupling, and 0.03 below with it.", "The hull is built from a list of measured and predicted phases of these elements, in the same method. Most of those were relaxed by a learned potential and then loosely by DFT, which in a few left the potential's cell as it was.", "Without spin–orbit coupling, which lowers free atoms of Tl, Pb, Bi and Po, the cohesive energy is too high.", "The formation energy is relative to hcp Zn, α-Ga and rhombohedral Bi.", "Our list of phases has no other structure of this formula, so none was compared."], "caution": "Some of these results are doubtful; see the notes after them.", "values": {"formation_energy_eV_per_atom": 0.136, "energy_above_hull_meV_per_atom": 153, "cohesive_energy_eV_per_atom": 2.06, "band_gap_eV": 0.0, "states_at_fermi_level_per_eV_per_atom": null, "unenhanced_sommerfeld_coefficient_mJ_per_K2_per_mol_of_atoms": null, "density_g_per_cm3": 7.89, "volume_Å3_per_atom": 24.14, "magnetic_order": "none", "formation_energy_with_spin_orbit_eV_per_atom": 0.159, "band_gap_with_spin_orbit_eV": 0.0, "states_at_fermi_level_with_spin_orbit_per_eV_per_atom": null, "dimensions_of_bonding": 3, "is_polar": false, "nearest_neighbours_Å": {"Zn–Bi": 2.86, "Zn–Ga": 2.86}, "neighbours": {"Zn": "4 Ga at 2.86 Å and 4 Bi at 2.86 Å", "Ga": "4 Zn at 2.86 Å and 6 Bi at 3.31 Å", "Bi": "4 Zn at 2.86 Å and 6 Ga at 3.31 Å"}, "lowest_mixture_of_other_formulas": [{"formula": "GaBi", "space_group": "F-43m", "share_of_atoms": 0.667, "formation_energy_eV_per_atom": -0.025, "structure_is_from": "the Materials Project"}, {"formula": "Zn", "share_of_atoms": 0.333}], "energy_above_that_mixture_meV_per_atom": 153}, "structure": {"cell": {"a": 6.616}, "sites": [["Zn", "4a", 0, 0, 0], ["Ga", "4c", 0.25, 0.25, 0.25], ["Bi", "4d", 0.75, 0.75, 0.75]], "relaxed_in": "r²SCAN", "before_relaxation": {"source": "a calculated one from the Alexandria database", "space_group": "F-43m", "cell": {"a": 6.694}, "sites": [["Zn", "4a", 0, 0, 0], ["Ga", "4c", 0.25, 0.25, 0.25], ["Bi", "4d", 0.75, 0.75, 0.75]]}}, "notes_on_the_results": {"notes": ["No moments survive from a start with parallel spins.", "It has no gap, as the valence and conduction bands overlap, by at least 0.12 eV.", "With spin–orbit coupling it has no gap, as the valence and conduction bands touch. Without it there is none, as they overlap by at least 0.12 eV.", "Its bands, in r²SCAN, touch or overlap only slightly, and that functional can close a real gap.", "No value is given for the states at the Fermi level or the Sommerfeld coefficient, since the k-mesh may be too coarse for them."]}, "run_times": {"relaxation_and_ground_state": ["The learned potential PET-MAD, first guess at the structure, which DFT may not use (3 atoms): 16 s on 4 vCPUs (AMD EPYC).", "r²SCAN single point, 4 runs (3 atoms): from 2 s (6×6×6 k-mesh, light settings) to 3 s (6×6×6 k-mesh, spin-polarised, light settings) on 4 vCPUs (AMD EPYC), summing to 11 s.", "r²SCAN relaxation (3 atoms, 6×6×6 k-mesh, 4 steps): 4 s on 4 vCPUs (AMD EPYC).", "r²SCAN single point with band energies, 4 runs (3 atoms, 7×7×7 k-mesh): from 3 s (bands at 73 k-points) to 5 s (bands at 334 k-points) on 4 vCPUs (AMD EPYC), summing to 14 s.", "r²SCAN single point with density of states (3 atoms, 12×12×12 k-mesh): 5 s on 4 vCPUs (AMD EPYC).", "r²SCAN+SOC single point with density of states (3 atoms, 12×12×12 k-mesh): 10 s on 4 vCPUs (AMD EPYC).", "r²SCAN+SOC single point with band energies (3 atoms, 12×12×12 k-mesh, bands at 10 k-points): 8 s on 4 vCPUs (AMD EPYC).", "Together these used 4.5 vCPU-minutes."]}}